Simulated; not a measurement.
{"material": "amorphous Al₄₈Si₂₄B₁₉Zr₉ oxide", "family": "silicate glasses and oxynitrides", "design": {"base": "Al", "second": "Si", "second_percent": 24, "third": "B", "third_percent": 19, "fourth": "Zr", "fourth_percent": 9, "nitrogen": 0}, "nominal_atomic_percent": {"Al": 18.01, "B": 7.13, "O": 62.48, "Si": 9.01, "Zr": 3.38}, "method": "One cell of this glass, which learned potentials quenched from the melt and DFT then relaxed. One cell's values scatter about the glass's. Springs kept the hot anions from pairing. So fast a quench leaves more disorder than a real glass has, and the composition may really crystallise or unmix. VASP then calculated the cells in r²SCAN+rVV10 at one k-point, without spin. A cell counts as relaxed if no force is over 0.15 eV/Å. A learned potential proposes how the ions follow a strain or a field, and directions in which it slides are pinned. That can leave one cell's modulus a fifth too high. The moduli are Voigt's averages, an upper bound. Neighbours are counted within 1.32 times the cation's usual distance to its three nearest anions, and their means are over the cations. The mean bond length averages each kind of bond's median. The formation energy is from the elements' crystals and molecules, whose runs had their own cutoff and k-meshes, with no correction. The electrons' responses are plain r²SCAN's. The spectrum is of independent electrons on a finer mesh, with the empty bands raised by HSE06's shift. Tauc's line is fitted where α is 30,000 to 200,000 per cm, and no gap is given where it ends well below the cells' lowest transitions. The index is at 633 nm, from ε∞ in a finite field, with that spectrum's dispersion.", "check_against_measurements": {"summary": "Against measurements on dense films and bulk glasses of oxides and oxynitrides, this method's mean error, and its root-mean-square error in a change, were: density 1% low and 5% (45 cases); Young's modulus 18% low and 21% (29 cases); index 1% high and 3% (34 cases); dielectric constant κ 3% low and 37% (76 cases); Tauc gap 13% low and 23% (31 cases, and 1 with no value). Over amorphous materials of all sorts, they were 1% high and 2% for 50 bond lengths, and 1% high and 13% for 53 coordination numbers. No formation energy or thermal conductivity was compared.", "properties": {"density": {"bar": "met", "least_change_taken_as_resolved": "12%"}, "Young's modulus": {"bar": "missed, with an error in a change of 21% (23% among films), against a bar of 11% and 64% for predicting no change", "least_change_taken_as_resolved": "26%"}, "refractive index": {"bar": "missed, with an error in a change of 4.1% among films, against a bar of 3.5% and 19% for predicting no change", "least_change_taken_as_resolved": "7%"}, "dielectric constant κ": {"bar": "missed, with an error in a change of 37% (45% among films), against a bar of 15% and 90% for predicting no change", "least_change_taken_as_resolved": "57%"}, "Tauc gap": {"bar": "missed, with an error in a change of 23%, against a bar of 9% and 39% for predicting no change", "least_change_taken_as_resolved": "26%"}, "mean bond length": {"bar": "missed, with an error in a change of 2.7% among films, against a bar of 2% and 22% for predicting no change", "least_change_taken_as_resolved": "4%"}, "mean coordination number": {"bar": "missed, with an error in a change of 13% (15% among films), against a bar of 10% and 69% for predicting no change", "least_change_taken_as_resolved": "17%"}}}, "atoms_in_the_cell": {"Al": 18, "B": 8, "O": 63, "Si": 9, "Zr": 3}, "density_g_per_cm3": 2.764, "youngs_modulus_gpa": 85.564, "mean_coordination": 4.079, "mean_bond_length_angstrom": 1.721, "formation_energy_ev_per_atom": -3.015, "static_dielectric_constant": 6.029, "refractive_index": 1.605, "tauc_gap_ev": 5.768, "bulk_modulus_gpa": 57.865, "shear_modulus_gpa": 34.129, "electronic_dielectric_constant": 2.539, "hse06_gap_between_levels_at_gamma_ev": 5.247, "failures": [], "structure_from_the_learned_potential": {"cubic_cell_side_angstrom": 10.787, "positions_angstrom": {"Al": [[8.413, 5.524, 1.434], [1.667, 9.872, 10.09], [6.878, 9.323, 9.858], [9.54, 10.243, 9.536], [7.562, 6.02, 6.595], [2.75, 2.184, 0.494], [3.998, 8.272, 8.399], [1.495, 1.757, 3.317], [9.98, 8.22, 2.31], [2.014, 1.295, 6.507], [8.273, 10.73, 3.543], [8.006, 0.035, 6.582], [9.082, 8.586, 5.643], [5.064, 1.036, 6.126], [5.261, 9.641, 2.922], [5.584, 3.411, 10.538], [3.85, 5.111, 4.994], [4.049, 6.718, 2.808]], "B": [[9.521, 6.547, 4.54], [6.362, 7.516, 1.487], [5.045, 4.174, 2.255], [10.732, 10.567, 7.553], [6.893, 0.944, 10.235], [0.983, 8.08, 6.228], [4.544, 3.591, 7.386], [1.874, 7.893, 1.455]], "O": [[9.358, 0.092, 7.848], [8.868, 10.282, 5.12], [7.983, 0.065, 10.274], [3.821, 4.08, 8.466], [9.462, 6.99, 1.113], [5.07, 4.573, 0.986], [6.862, 9.825, 3.402], [8.164, 5.992, 8.31], [1.996, 8.715, 5.577], [0.418, 6.921, 9.187], [5.467, 2.91, 2.557], [4.784, 0.317, 2.09], [4.057, 9.422, 4.151], [1.344, 4.737, 8.172], [9.372, 7.79, 3.914], [2.169, 2.179, 8.086], [0.867, 8.273, 2.292], [4.272, 2.257, 10.401], [3.231, 9.681, 9.035], [6.311, 7.156, 6.247], [2.97, 2.172, 2.336], [5.035, 2.28, 7.484], [5.236, 7.92, 2.262], [8.977, 6.701, 5.797], [6.131, 10.406, 6.494], [9.393, 9.957, 2.302], [4.546, 5.027, 3.259], [8.532, 3.325, 8.38], [6.984, 6.39, 1.897], [5.83, 0.156, 9.689], [6.879, 2.191, 10.652], [0.121, 2.935, 3.151], [10.162, 5.508, 4.06], [9.924, 3.246, 6.197], [4.671, 4.3, 6.246], [2.078, 8.514, 0.274], [7.637, 1.733, 6.413], [1.954, 3.483, 10.429], [0.45, 9.948, 8.704], [0.592, 0.383, 6.593], [7.858, 8.938, 6.924], [7.508, 4.359, 6.197], [4.635, 1.491, 4.517], [6.658, 8.289, 0.432], [1.744, 2.124, 4.987], [4.375, 8.548, 6.65], [10.602, 8.688, 6.451], [5.828, 8.529, 8.552], [10.699, 10.241, 0.146], [3.524, 0.446, 6.82], [3.823, 6.905, 4.626], [1.188, 6.789, 6.663], [8.632, 8.693, 9.48], [0.957, 0.369, 2.485], [2.689, 6.869, 1.855], [8.516, 1.652, 3.392], [3.019, 6.882, 8.546], [2.352, 0.688, 10.466], [6.274, 4.445, 9.326], [8.606, 5.061, 10.493], [9.835, 1.663, 1.204], [2.184, 4.763, 4.967], [8.704, 4.02, 2.173]], "Si": [[8.393, 3.12, 6.732], [1.559, 6.346, 8.179], [6.189, 8.674, 6.875], [3.537, 8.418, 5.24], [2.295, 3.624, 8.859], [9.379, 2.619, 2.463], [7.83, 4.557, 9.126], [10.465, 0.2, 1.553], [4.536, 1.645, 2.933]], "Zr": [[9.399, 6.926, 9.795], [0.438, 3.997, 4.929], [3.892, 0.813, 8.932]]}}, "structure_relaxed_by_dft": {"cubic_cell_side_angstrom": 10.817, "positions_angstrom": {"Al": [[8.44, 5.543, 1.435], [1.67, 9.898, 10.115], [6.89, 9.344, 9.892], [9.555, 10.265, 9.577], [7.577, 6.039, 6.616], [2.757, 2.178, 0.497], [4.008, 8.297, 8.426], [1.501, 1.765, 3.33], [10.005, 8.247, 2.312], [2.012, 1.299, 6.529], [8.303, 10.766, 3.552], [8.032, 0.044, 6.606], [9.095, 8.612, 5.645], [5.048, 1.017, 6.146], [5.275, 9.672, 2.93], [5.595, 3.418, 10.55], [3.881, 5.124, 5.005], [4.069, 6.743, 2.83]], "B": [[9.534, 6.568, 4.541], [6.383, 7.539, 1.496], [5.069, 4.18, 2.27], [10.759, 10.624, 7.605], [6.908, 0.947, 10.267], [0.985, 8.082, 6.227], [4.561, 3.592, 7.408], [1.882, 7.917, 1.458]], "O": [[9.375, 0.088, 7.886], [8.881, 10.313, 5.132], [7.997, 0.061, 10.31], [3.833, 4.065, 8.5], [9.486, 7.013, 1.117], [5.11, 4.564, 0.992], [6.882, 9.882, 3.381], [8.183, 6.02, 8.329], [2.017, 8.718, 5.597], [0.413, 6.943, 9.197], [5.469, 2.912, 2.599], [4.775, 0.31, 2.092], [4.092, 9.439, 4.176], [1.36, 4.748, 8.197], [9.393, 7.818, 3.914], [2.176, 2.184, 8.099], [0.863, 8.29, 2.291], [4.284, 2.256, 10.439], [3.232, 9.707, 9.055], [6.329, 7.184, 6.273], [2.976, 2.174, 2.34], [5.044, 2.273, 7.491], [5.262, 7.943, 2.288], [8.969, 6.724, 5.791], [6.149, 10.445, 6.527], [9.429, 9.99, 2.316], [4.568, 5.05, 3.266], [8.585, 3.36, 8.406], [7.012, 6.41, 1.894], [5.843, 0.155, 9.707], [6.884, 2.196, 10.687], [0.123, 2.943, 3.161], [10.191, 5.531, 4.066], [9.967, 3.283, 6.205], [4.682, 4.324, 6.278], [2.08, 8.537, 0.268], [7.702, 1.745, 6.446], [1.959, 3.475, 10.458], [0.445, 9.965, 8.734], [0.587, 0.391, 6.633], [7.88, 8.972, 6.941], [7.533, 4.375, 6.226], [4.63, 1.46, 4.53], [6.665, 8.322, 0.442], [1.743, 2.12, 5.002], [4.394, 8.579, 6.678], [10.63, 8.685, 6.42], [5.838, 8.561, 8.582], [10.724, 10.274, 0.147], [3.516, 0.436, 6.844], [3.84, 6.92, 4.646], [1.186, 6.786, 6.673], [8.642, 8.714, 9.511], [0.959, 0.388, 2.478], [2.709, 6.901, 1.871], [8.554, 1.657, 3.396], [3.024, 6.906, 8.555], [2.358, 0.685, 10.487], [6.294, 4.446, 9.335], [8.61, 5.096, 10.522], [9.861, 1.673, 1.201], [2.216, 4.761, 4.965], [8.744, 4.037, 2.169]], "Si": [[8.437, 3.143, 6.757], [1.562, 6.36, 8.193], [6.208, 8.705, 6.904], [3.56, 8.435, 5.264], [2.3, 3.624, 8.887], [9.413, 2.632, 2.465], [7.853, 4.581, 9.146], [10.489, 0.207, 1.555], [4.537, 1.64, 2.945]], "Zr": [[9.426, 6.952, 9.823], [0.453, 4.029, 4.93], [3.903, 0.811, 8.965]]}}, "run_times": ["melt and quench on the learned potential PET-MAD-S 1.6 (with VASP's single points, to correct its pressure), 6 runs (96 to 104 atoms): 4,521 to 5,646 s each on 4 vCPUs (AMD EPYC, Intel Xeon).", "r²SCAN+rVV10 relaxation in VASP, 6 runs (96 to 104 atoms): 215 to 392 s each on 16 vCPUs (AMD EPYC).", "r²SCAN response to a field in VASP, 4 runs (96 to 104 atoms): 619 to 1,438 s each on 16 vCPUs (AMD EPYC, Intel Xeon).", "r²SCAN+rVV10 force constants in VASP, 4 runs (96 to 104 atoms): 421 to 700 s each on 16 vCPUs (AMD EPYC, Intel Xeon).", "r²SCAN+rVV10 elastic constants in VASP, 6 runs (96 to 104 atoms): 573 to 1,155 s each on 16 vCPUs (AMD EPYC, Intel Xeon).", "HSE06 levels in VASP, 4 runs (96 to 104 atoms): 93 to 212 s each on 16 vCPUs (AMD EPYC, Intel Xeon).", "r²SCAN optical spectrum in VASP, 4 runs (96 to 104 atoms): 472 to 835 s each on 16 vCPUs (AMD EPYC, Intel Xeon)."]}